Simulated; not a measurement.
{"series": "A molecule breaks one of a surface atom's bonds (the etchant: HF; the proton's relay: none; the surface: Si₀.₅Ge₀.₅(100), with OH on each dimer's Si and H on its Ge, on alternate sides of the row; the site: 2; the atom's end groups: (OH); the atom's bonds to the solid: 3; the kind of bond: one to the solid)", "what_changes": "the bond", "about": "These values are gathered from the members' own records, and the series may have further members that aren't given here. A pair of members is compared in the methods that have both. The methods disagree on it if two put it in opposite orders, each by more than any stated margin, and it's otherwise too close to tell if one is within that margin. Signs are counted likewise. A percentage is null where the mean size is within the margin. Agreement between methods doesn't show that they're right.", "quantities": [{"quantity": "the barrier from the lowest earlier minimum on the surface to the saddle, in eV", "methods_and_checks": ["Plane-wave PAW DFT on slabs in VASP 6.6.1, with no zero-point terms. A learned potential proposed the structures, r²SCAN+rVV10 converged them, and any other method is a single point on those. Where 17 saddles from the same search were set against experiments, mostly for small molecules on silicon and metals, r²SCAN+rVV10's energy from the gas was off by 0.38 eV on average (70% of their mean size), and too low in 16. Against seven measured activation energies of eliminations from silanes, halodisilanes and germanes in the gas, r²SCAN+rVV10 with zero-point terms was off by 0.18 eV on average (8%), and missed our mark on the changes between like reactions (0.28 eV off, or about 100% of their mean size). On those molecules ωB97M-V (7%) and CCSD(T) (5%) met our marks. The highest step of one atom's removal didn't predict the measured activation energies of eight whole etches of Si and SiO₂, and missed our mark. Three of those, all by halogens or their atoms, had a stage for which no path to a stable product was found, and the other five were off by 0.8 eV on average (about 80%). These checks, and any counts of repeated searches, are from calculations in our DFT code, another code. The quickest 26 of 28 steps that were searched afresh in both codes had the same sort of outcome, though in one a search found only a part of the path. Their r²SCAN+rVV10 barriers and other energies differed by a mean 0.018 eV (under 2%), and by at most 0.05 eV but for two reaction energies (0.13 and 0.28 eV), whose searches probably found different products. The other 2 weren't compared. RPBE has no dispersion term, so can put a state that dispersion binds, as it does a large adsorbed molecule, far too high. The methods' agreement is therefore also counted without it. A value “on a cluster” is a hybrid's on the slab, corrected to the named method on a cluster that is cut from it, and so isn't independent of that hybrid's."], "members": [{"member": "to *Ge (a back bond)", "note": "Its own record lists a doubt.", "r²SCAN+rVV10": 1.7, "HSE06-D3(BJ)": 1.89, "rev-vdW-DF2": 1.61, "RPBE": 1.67, "ωB97M-V on a cluster": 1.89}, {"member": "to *GeH (a dimer bond)", "note": "Its own record lists a doubt.", "r²SCAN+rVV10": 1.67, "HSE06-D3(BJ)": 1.77, "rev-vdW-DF2": 1.55, "RPBE": 1.62, "ωB97M-V on a cluster": 1.79}, {"member": "to *Si (a back bond)", "note": "Its own record lists a doubt.", "r²SCAN+rVV10": 1.74, "HSE06-D3(BJ)": 1.93, "rev-vdW-DF2": 1.66, "RPBE": 1.77, "ωB97M-V on a cluster": 1.95}], "agreement": {"margin": 0.03, "all methods but RPBE and ωB97M-V on a cluster": {"on_each_member's_sign": {"agree": 3, "disagree": 0}, "on_each_pair's_order": {"agree": 2, "disagree": 0, "too_close_to_tell": 1}}, "all methods": {"on_each_member's_sign": {"agree": 3, "disagree": 0}, "on_each_pair's_order": {"agree": 2, "disagree": 0, "too_close_to_tell": 1}}, "HSE06-D3(BJ) against r²SCAN+rVV10": {"on_each_member's_sign": {"agree": 3, "disagree": 0}, "on_each_pair's_order": {"agree": 2, "disagree": 0, "too_close_to_tell": 1}, "mean_difference": 0.16, "mean_absolute_difference_as_percent_of_the_mean_size": 9.4, "mean_absolute_difference_in_changes_between_members_as_percent_of_their_mean_size": 128.6}, "rev-vdW-DF2 against r²SCAN+rVV10": {"on_each_member's_sign": {"agree": 3, "disagree": 0}, "on_each_pair's_order": {"agree": 2, "disagree": 0, "too_close_to_tell": 1}, "mean_difference": -0.0967, "mean_absolute_difference_as_percent_of_the_mean_size": 5.7, "mean_absolute_difference_in_changes_between_members_as_percent_of_their_mean_size": 57.1}, "RPBE against r²SCAN+rVV10": {"on_each_member's_sign": {"agree": 3, "disagree": 0}, "on_each_pair's_order": {"agree": 2, "disagree": 0, "too_close_to_tell": 1}, "mean_difference": -0.0167, "mean_absolute_difference_as_percent_of_the_mean_size": 2.2, "mean_absolute_difference_in_changes_between_members_as_percent_of_their_mean_size": 114.3}, "ωB97M-V on a cluster against r²SCAN+rVV10": {"on_each_member's_sign": {"agree": 3, "disagree": 0}, "on_each_pair's_order": {"agree": 2, "disagree": 0, "too_close_to_tell": 1}, "mean_difference": 0.173, "mean_absolute_difference_as_percent_of_the_mean_size": 10.2, "mean_absolute_difference_in_changes_between_members_as_percent_of_their_mean_size": 128.6}}}, {"quantity": "the largest rise on the whole way from the reactants to the products, any desorption included, in eV", "methods_and_checks": ["Plane-wave PAW DFT on slabs in VASP 6.6.1, with no zero-point terms. A learned potential proposed the structures, r²SCAN+rVV10 converged them, and any other method is a single point on those. Where 17 saddles from the same search were set against experiments, mostly for small molecules on silicon and metals, r²SCAN+rVV10's energy from the gas was off by 0.38 eV on average (70% of their mean size), and too low in 16. Against seven measured activation energies of eliminations from silanes, halodisilanes and germanes in the gas, r²SCAN+rVV10 with zero-point terms was off by 0.18 eV on average (8%), and missed our mark on the changes between like reactions (0.28 eV off, or about 100% of their mean size). On those molecules ωB97M-V (7%) and CCSD(T) (5%) met our marks. The highest step of one atom's removal didn't predict the measured activation energies of eight whole etches of Si and SiO₂, and missed our mark. Three of those, all by halogens or their atoms, had a stage for which no path to a stable product was found, and the other five were off by 0.8 eV on average (about 80%). These checks, and any counts of repeated searches, are from calculations in our DFT code, another code. The quickest 26 of 28 steps that were searched afresh in both codes had the same sort of outcome, though in one a search found only a part of the path. Their r²SCAN+rVV10 barriers and other energies differed by a mean 0.018 eV (under 2%), and by at most 0.05 eV but for two reaction energies (0.13 and 0.28 eV), whose searches probably found different products. The other 2 weren't compared. RPBE has no dispersion term, so can put a state that dispersion binds, as it does a large adsorbed molecule, far too high. The methods' agreement is therefore also counted without it. A value “on a cluster” is a hybrid's on the slab, corrected to the named method on a cluster that is cut from it, and so isn't independent of that hybrid's."], "members": [{"member": "to *Ge (a back bond)", "note": "Its own record lists a doubt.", "r²SCAN+rVV10": 1.7, "HSE06-D3(BJ)": 1.89, "rev-vdW-DF2": 1.61, "RPBE": 1.67, "ωB97M-V on a cluster": 1.89}, {"member": "to *GeH (a dimer bond)", "note": "Its own record lists a doubt.", "r²SCAN+rVV10": 1.67, "HSE06-D3(BJ)": 1.77, "rev-vdW-DF2": 1.55, "RPBE": 1.62, "ωB97M-V on a cluster": 1.79}, {"member": "to *Si (a back bond)", "note": "Its own record lists a doubt.", "r²SCAN+rVV10": 1.74, "HSE06-D3(BJ)": 1.93, "rev-vdW-DF2": 1.66, "RPBE": 1.77, "ωB97M-V on a cluster": 1.95}], "agreement": {"margin": 0.03, "all methods but RPBE and ωB97M-V on a cluster": {"on_each_member's_sign": {"agree": 3, "disagree": 0}, "on_each_pair's_order": {"agree": 2, "disagree": 0, "too_close_to_tell": 1}}, "all methods": {"on_each_member's_sign": {"agree": 3, "disagree": 0}, "on_each_pair's_order": {"agree": 2, "disagree": 0, "too_close_to_tell": 1}}, "HSE06-D3(BJ) against r²SCAN+rVV10": {"on_each_member's_sign": {"agree": 3, "disagree": 0}, "on_each_pair's_order": {"agree": 2, "disagree": 0, "too_close_to_tell": 1}, "mean_difference": 0.16, "mean_absolute_difference_as_percent_of_the_mean_size": 9.4, "mean_absolute_difference_in_changes_between_members_as_percent_of_their_mean_size": 128.6}, "rev-vdW-DF2 against r²SCAN+rVV10": {"on_each_member's_sign": {"agree": 3, "disagree": 0}, "on_each_pair's_order": {"agree": 2, "disagree": 0, "too_close_to_tell": 1}, "mean_difference": -0.0967, "mean_absolute_difference_as_percent_of_the_mean_size": 5.7, "mean_absolute_difference_in_changes_between_members_as_percent_of_their_mean_size": 57.1}, "RPBE against r²SCAN+rVV10": {"on_each_member's_sign": {"agree": 3, "disagree": 0}, "on_each_pair's_order": {"agree": 2, "disagree": 0, "too_close_to_tell": 1}, "mean_difference": -0.0167, "mean_absolute_difference_as_percent_of_the_mean_size": 2.2, "mean_absolute_difference_in_changes_between_members_as_percent_of_their_mean_size": 114.3}, "ωB97M-V on a cluster against r²SCAN+rVV10": {"on_each_member's_sign": {"agree": 3, "disagree": 0}, "on_each_pair's_order": {"agree": 2, "disagree": 0, "too_close_to_tell": 1}, "mean_difference": 0.173, "mean_absolute_difference_as_percent_of_the_mean_size": 10.2, "mean_absolute_difference_in_changes_between_members_as_percent_of_their_mean_size": 128.6}}}, {"quantity": "the saddle's energy from the gas, in eV", "methods_and_checks": ["Plane-wave PAW DFT on slabs in VASP 6.6.1, with no zero-point terms. A learned potential proposed the structures, r²SCAN+rVV10 converged them, and any other method is a single point on those. Where 17 saddles from the same search were set against experiments, mostly for small molecules on silicon and metals, r²SCAN+rVV10's energy from the gas was off by 0.38 eV on average (70% of their mean size), and too low in 16. Against seven measured activation energies of eliminations from silanes, halodisilanes and germanes in the gas, r²SCAN+rVV10 with zero-point terms was off by 0.18 eV on average (8%), and missed our mark on the changes between like reactions (0.28 eV off, or about 100% of their mean size). On those molecules ωB97M-V (7%) and CCSD(T) (5%) met our marks. The highest step of one atom's removal didn't predict the measured activation energies of eight whole etches of Si and SiO₂, and missed our mark. Three of those, all by halogens or their atoms, had a stage for which no path to a stable product was found, and the other five were off by 0.8 eV on average (about 80%). These checks, and any counts of repeated searches, are from calculations in our DFT code, another code. The quickest 26 of 28 steps that were searched afresh in both codes had the same sort of outcome, though in one a search found only a part of the path. Their r²SCAN+rVV10 barriers and other energies differed by a mean 0.018 eV (under 2%), and by at most 0.05 eV but for two reaction energies (0.13 and 0.28 eV), whose searches probably found different products. The other 2 weren't compared. RPBE has no dispersion term, so can put a state that dispersion binds, as it does a large adsorbed molecule, far too high. The methods' agreement is therefore also counted without it. A value “on a cluster” is a hybrid's on the slab, corrected to the named method on a cluster that is cut from it, and so isn't independent of that hybrid's."], "members": [{"member": "to *Ge (a back bond)", "note": "Its own record lists a doubt.", "r²SCAN+rVV10": 0.98, "HSE06-D3(BJ)": 1.23, "rev-vdW-DF2": 0.93, "RPBE": 1.35, "ωB97M-V on a cluster": 1.26}, {"member": "to *GeH (a dimer bond)", "note": "Its own record lists a doubt.", "r²SCAN+rVV10": 0.94, "HSE06-D3(BJ)": 1.11, "rev-vdW-DF2": 0.86, "RPBE": 1.27, "ωB97M-V on a cluster": 1.11}, {"member": "to *Si (a back bond)", "note": "Its own record lists a doubt.", "r²SCAN+rVV10": 1.01, "HSE06-D3(BJ)": 1.27, "rev-vdW-DF2": 0.97, "RPBE": 1.41, "ωB97M-V on a cluster": 1.27}], "agreement": {"margin": 0.03, "all methods but RPBE and ωB97M-V on a cluster": {"on_each_member's_sign": {"agree": 3, "disagree": 0}, "on_each_pair's_order": {"agree": 2, "disagree": 0, "too_close_to_tell": 1}}, "all methods": {"on_each_member's_sign": {"agree": 3, "disagree": 0}, "on_each_pair's_order": {"agree": 2, "disagree": 0, "too_close_to_tell": 1}}, "HSE06-D3(BJ) against r²SCAN+rVV10": {"on_each_member's_sign": {"agree": 3, "disagree": 0}, "on_each_pair's_order": {"agree": 2, "disagree": 0, "too_close_to_tell": 1}, "mean_difference": 0.227, "mean_absolute_difference_as_percent_of_the_mean_size": 23.2, "mean_absolute_difference_in_changes_between_members_as_percent_of_their_mean_size": 128.6}, "rev-vdW-DF2 against r²SCAN+rVV10": {"on_each_member's_sign": {"agree": 3, "disagree": 0}, "on_each_pair's_order": {"agree": 2, "disagree": 0, "too_close_to_tell": 1}, "mean_difference": -0.0567, "mean_absolute_difference_as_percent_of_the_mean_size": 5.8, "mean_absolute_difference_in_changes_between_members_as_percent_of_their_mean_size": 57.1}, "RPBE against r²SCAN+rVV10": {"on_each_member's_sign": {"agree": 3, "disagree": 0}, "on_each_pair's_order": {"agree": 2, "disagree": 0, "too_close_to_tell": 1}, "mean_difference": 0.367, "mean_absolute_difference_as_percent_of_the_mean_size": 37.5, "mean_absolute_difference_in_changes_between_members_as_percent_of_their_mean_size": 100.0}, "ωB97M-V on a cluster against r²SCAN+rVV10": {"on_each_member's_sign": {"agree": 3, "disagree": 0}, "on_each_pair's_order": {"agree": 2, "disagree": 0, "too_close_to_tell": 1}, "mean_difference": 0.237, "mean_absolute_difference_as_percent_of_the_mean_size": 24.2, "mean_absolute_difference_in_changes_between_members_as_percent_of_their_mean_size": 157.1}}}, {"quantity": "the adsorption energy, in eV", "methods_and_checks": ["Plane-wave PAW DFT on slabs in VASP 6.6.1, with no zero-point terms. A learned potential proposed the structures, r²SCAN+rVV10 converged them, and any other method is a single point on those. Where 17 saddles from the same search were set against experiments, mostly for small molecules on silicon and metals, r²SCAN+rVV10's energy from the gas was off by 0.38 eV on average (70% of their mean size), and too low in 16. Against seven measured activation energies of eliminations from silanes, halodisilanes and germanes in the gas, r²SCAN+rVV10 with zero-point terms was off by 0.18 eV on average (8%), and missed our mark on the changes between like reactions (0.28 eV off, or about 100% of their mean size). On those molecules ωB97M-V (7%) and CCSD(T) (5%) met our marks. The highest step of one atom's removal didn't predict the measured activation energies of eight whole etches of Si and SiO₂, and missed our mark. Three of those, all by halogens or their atoms, had a stage for which no path to a stable product was found, and the other five were off by 0.8 eV on average (about 80%). These checks, and any counts of repeated searches, are from calculations in our DFT code, another code. The quickest 26 of 28 steps that were searched afresh in both codes had the same sort of outcome, though in one a search found only a part of the path. Their r²SCAN+rVV10 barriers and other energies differed by a mean 0.018 eV (under 2%), and by at most 0.05 eV but for two reaction energies (0.13 and 0.28 eV), whose searches probably found different products. The other 2 weren't compared. RPBE has no dispersion term, so can put a state that dispersion binds, as it does a large adsorbed molecule, far too high. The methods' agreement is therefore also counted without it. A value “on a cluster” is a hybrid's on the slab, corrected to the named method on a cluster that is cut from it, and so isn't independent of that hybrid's."], "members": [{"member": "to *Ge (a back bond)", "note": "Its own record lists a doubt.", "r²SCAN+rVV10": -0.72, "HSE06-D3(BJ)": -0.65, "rev-vdW-DF2": -0.67, "RPBE": -0.32, "ωB97M-V on a cluster": -0.63}, {"member": "to *GeH (a dimer bond)", "note": "Its own record lists a doubt.", "r²SCAN+rVV10": -0.73, "HSE06-D3(BJ)": -0.67, "rev-vdW-DF2": -0.69, "RPBE": -0.34, "ωB97M-V on a cluster": -0.67}, {"member": "to *Si (a back bond)", "note": "Its own record lists a doubt.", "r²SCAN+rVV10": -0.73, "HSE06-D3(BJ)": -0.66, "rev-vdW-DF2": -0.69, "RPBE": -0.35, "ωB97M-V on a cluster": -0.68}], "agreement": {"margin": 0.03, "all methods but RPBE and ωB97M-V on a cluster": {"on_each_member's_sign": {"agree": 3, "disagree": 0}, "on_each_pair's_order": {"agree": 0, "disagree": 0, "too_close_to_tell": 3}}, "all methods": {"on_each_member's_sign": {"agree": 3, "disagree": 0}, "on_each_pair's_order": {"agree": 0, "disagree": 0, "too_close_to_tell": 3}}, "HSE06-D3(BJ) against r²SCAN+rVV10": {"on_each_member's_sign": {"agree": 3, "disagree": 0}, "on_each_pair's_order": {"agree": 0, "disagree": 0, "too_close_to_tell": 3}, "mean_difference": 0.0667, "mean_absolute_difference_as_percent_of_the_mean_size": 9.2, "mean_absolute_difference_in_changes_between_members_as_percent_of_their_mean_size": null}, "rev-vdW-DF2 against r²SCAN+rVV10": {"on_each_member's_sign": {"agree": 3, "disagree": 0}, "on_each_pair's_order": {"agree": 0, "disagree": 0, "too_close_to_tell": 3}, "mean_difference": 0.0433, "mean_absolute_difference_as_percent_of_the_mean_size": 6.0, "mean_absolute_difference_in_changes_between_members_as_percent_of_their_mean_size": null}, "RPBE against r²SCAN+rVV10": {"on_each_member's_sign": {"agree": 3, "disagree": 0}, "on_each_pair's_order": {"agree": 0, "disagree": 0, "too_close_to_tell": 3}, "mean_difference": 0.39, "mean_absolute_difference_as_percent_of_the_mean_size": 53.7, "mean_absolute_difference_in_changes_between_members_as_percent_of_their_mean_size": null}, "ωB97M-V on a cluster against r²SCAN+rVV10": {"on_each_member's_sign": {"agree": 3, "disagree": 0}, "on_each_pair's_order": {"agree": 0, "disagree": 0, "too_close_to_tell": 3}, "mean_difference": 0.0667, "mean_absolute_difference_as_percent_of_the_mean_size": 9.2, "mean_absolute_difference_in_changes_between_members_as_percent_of_their_mean_size": null}}}, {"quantity": "the reaction energy, in eV", "methods_and_checks": ["Plane-wave PAW DFT on slabs in VASP 6.6.1, with no zero-point terms. A learned potential proposed the structures, r²SCAN+rVV10 converged them, and any other method is a single point on those. Where 17 saddles from the same search were set against experiments, mostly for small molecules on silicon and metals, r²SCAN+rVV10's energy from the gas was off by 0.38 eV on average (70% of their mean size), and too low in 16. Against seven measured activation energies of eliminations from silanes, halodisilanes and germanes in the gas, r²SCAN+rVV10 with zero-point terms was off by 0.18 eV on average (8%), and missed our mark on the changes between like reactions (0.28 eV off, or about 100% of their mean size). On those molecules ωB97M-V (7%) and CCSD(T) (5%) met our marks. The highest step of one atom's removal didn't predict the measured activation energies of eight whole etches of Si and SiO₂, and missed our mark. Three of those, all by halogens or their atoms, had a stage for which no path to a stable product was found, and the other five were off by 0.8 eV on average (about 80%). These checks, and any counts of repeated searches, are from calculations in our DFT code, another code. The quickest 26 of 28 steps that were searched afresh in both codes had the same sort of outcome, though in one a search found only a part of the path. Their r²SCAN+rVV10 barriers and other energies differed by a mean 0.018 eV (under 2%), and by at most 0.05 eV but for two reaction energies (0.13 and 0.28 eV), whose searches probably found different products. The other 2 weren't compared. RPBE has no dispersion term, so can put a state that dispersion binds, as it does a large adsorbed molecule, far too high. The methods' agreement is therefore also counted without it. A value “on a cluster” is a hybrid's on the slab, corrected to the named method on a cluster that is cut from it, and so isn't independent of that hybrid's."], "members": [{"member": "to *Ge (a back bond)", "note": "Its own record lists a doubt.", "r²SCAN+rVV10": -0.79, "HSE06-D3(BJ)": -0.57, "rev-vdW-DF2": -0.62, "RPBE": -0.19, "ωB97M-V on a cluster": -0.76}, {"member": "to *GeH (a dimer bond)", "note": "Its own record lists a doubt.", "r²SCAN+rVV10": -1.52, "HSE06-D3(BJ)": -1.33, "rev-vdW-DF2": -1.34, "RPBE": -0.88, "ωB97M-V on a cluster": -1.54}, {"member": "to *Si (a back bond)", "note": "Its own record lists a doubt.", "r²SCAN+rVV10": -1.05, "HSE06-D3(BJ)": -0.83, "rev-vdW-DF2": -0.91, "RPBE": -0.51, "ωB97M-V on a cluster": -1.07}], "agreement": {"margin": 0.03, "all methods but RPBE and ωB97M-V on a cluster": {"on_each_member's_sign": {"agree": 3, "disagree": 0}, "on_each_pair's_order": {"agree": 3, "disagree": 0}}, "all methods": {"on_each_member's_sign": {"agree": 3, "disagree": 0}, "on_each_pair's_order": {"agree": 3, "disagree": 0}}, "HSE06-D3(BJ) against r²SCAN+rVV10": {"on_each_member's_sign": {"agree": 3, "disagree": 0}, "on_each_pair's_order": {"agree": 3, "disagree": 0}, "mean_difference": 0.21, "mean_absolute_difference_as_percent_of_the_mean_size": 18.8, "mean_absolute_difference_in_changes_between_members_as_percent_of_their_mean_size": 4.1}, "rev-vdW-DF2 against r²SCAN+rVV10": {"on_each_member's_sign": {"agree": 3, "disagree": 0}, "on_each_pair's_order": {"agree": 3, "disagree": 0}, "mean_difference": 0.163, "mean_absolute_difference_as_percent_of_the_mean_size": 14.6, "mean_absolute_difference_in_changes_between_members_as_percent_of_their_mean_size": 5.5}, "RPBE against r²SCAN+rVV10": {"on_each_member's_sign": {"agree": 3, "disagree": 0}, "on_each_pair's_order": {"agree": 3, "disagree": 0}, "mean_difference": 0.593, "mean_absolute_difference_as_percent_of_the_mean_size": 53.0, "mean_absolute_difference_in_changes_between_members_as_percent_of_their_mean_size": 13.7}, "ωB97M-V on a cluster against r²SCAN+rVV10": {"on_each_member's_sign": {"agree": 3, "disagree": 0}, "on_each_pair's_order": {"agree": 3, "disagree": 0}, "mean_difference": -0.00333, "mean_absolute_difference_as_percent_of_the_mean_size": 2.1, "mean_absolute_difference_in_changes_between_members_as_percent_of_their_mean_size": 6.8}}}]}